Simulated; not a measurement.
{"formula": "LaVO4", "space_group": "I4_1/a", "property": "effective masses", "method": {"name": "r²SCAN without spin–orbit coupling or phonons, as the bare bands' conductivity masses, averaged over each edge's carriers at 300 K", "program": "The DFT code and BoltzTraP2 26.3.1"}, "notes": ["A carrier's mass is the harmonic mean over directions.", "The distance to the next band is the least at one k-point, among the states within 0.1 eV of the edge.", "Coordinates of k are in the reciprocal axes of the conventional cell.", "The remaining notes are on the crystal's structure and ground state.", "In our tests on thirteen oxides of pentavalent V, the gap in r²SCAN was from 13% narrower than the measured one to 30% wider, and more often wider."], "caution": "Some of these results are doubtful; see the notes after them.", "values": {"electron_mass_mₑ": 3.5, "electron_masses_by_direction_mₑ": {"in the ab plane": 2.8, "along c": 6.3}, "electron_density_of_states_mass_mₑ": 5.2, "effective_density_of_conduction_states_at_300_K_per_cm3": 3e+20, "conduction_bottom_at": "near k = (0, 0, 0.89)", "distance_to_the_next_conduction_band_eV": 0.0, "hole_mass_mₑ": 3.1, "hole_masses_by_direction_mₑ": {"in the ab plane": 2.5, "along c": 6.4}, "hole_density_of_states_mass_mₑ": 8.4, "effective_density_of_valence_states_at_300_K_per_cm3": 6.1e+20, "valence_top_at": "Γ", "distance_to_the_next_valence_band_eV": 0.0}, "structure": {"origin_choice": 2, "cell": {"a": 5.199, "c": 11.951}, "sites": [["La", "4a", 0, 0.25, 0.125], ["V", "4b", 0, 0.25, 0.625], ["O", "16f", 0.1269, 0.0022, 0.7025]], "relaxed_in": "r²SCAN", "starting_structure": "a guess, made by putting other elements into a known structure and scaling its cell"}, "ground_state": {"method": "r²SCAN", "program": "dft", "energy_above_hull_meV_per_atom": 18, "magnetic_order": "none"}, "notes_on_the_results": {"notes": ["Two bands meet at the valence top.", "The remaining notes are on the crystal's structure and ground state.", "The crystal's relaxation began in space group C2/c with 12 atoms in the primitive cell, and ended within 0.03 Å of the higher symmetry of space group I4_1/a.", "The crystal lies 18 meV per atom above another structure of this formula, one from the Materials Project in space group I4_1/amd.", "Another structure of this formula, a measured one (COD 2300278) in space group P2_1/c, lies 8 meV per atom below the crystal."], "on_the_method": {"known_error": "We have no test on bands as narrow as its electrons' and holes', whose masses depend strongly on the functional, and whose real carriers often hop as small polarons."}}, "run_times": {"this_property": ["r²SCAN single point with band energies, 2 runs (12 atoms, 75 k-points): 8 s (bands at 1 k-point) and 14 s (bands at 67 k-points) on 4 vCPUs (AMD EPYC).", "r²SCAN single point with band energies, 4 runs (12 atoms, 75 k-points): from 9 s (bands at 320 k-points) to 12 s (bands at 265 k-points) on 16 vCPUs (AMD EPYC), summing to 42 s.", "BoltzTraP2, band interpolation and Boltzmann transport (12 atoms, 8 bands, 587 irreducible k-points): 8 s on 4 vCPUs (Intel Xeon).", "Together these used 13 vCPU-minutes."]}}